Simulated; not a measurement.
{"formula": "Na2Pb3CeSe6", "space_group": "C2/m", "property": "orbital make-up of the electronic states", "method": {"name": "r²SCAN+rVV10, with Löwdin's projections of the states", "program": "our DFT code", "known_error": "In our tests on 61 crystals, our DFT code and VASP agreed within 0.05 eV on a centre and 1 point on a share nine times in ten, but another choice of orbitals often changes a share by 10 to 60% of itself, and typically moves a centre by 0.1 eV, or by 0.3 for an early metal's d and 0.7 for a metal's p."}, "notes": ["Our DFT code projects the states on free atoms' orbitals, made orthogonal by Löwdin's method, and our own script averages over energy, so counts and shares are approximate.", "A shell's centre is the mean energy of the middle 80% of its filled states, over all its element's atoms, and its marks are the means around their 10% and 90% points. Its count includes its share of the bonds, so a formally empty shell has one too.", "Energies are from the valence-band top, and states are counted down to −12 eV, or −17 for Pb 6s, Pb 6p, Ce 5d and Se 4p. A shell may have gaps between its marks, so its centre is a mean and needn't be a level. Weight in a distant band can pull a mark far out, and the centre too.", "The shares of the highest filled and the lowest empty state are means over any states that are degenerate with them. Those within 0.3 eV can differ, since a flatter band nearby can outweigh that state.", "The rest of the states lies in shells that aren't named, such as most elements' outer s, or in no orbital, as between the atoms. Most metals' empty p shells aren't projected on, so their neighbours' counts and shares take in part of that weight.", "The d shell of Ce is wide enough to take in part of the neighbours' states, so its weight in the filled states can be too high.", "These states are calculated without spin–orbit coupling, which would split Ce 4f, Pb 6p and Se 4p.", "The remaining notes are on the crystal's structure and ground state.", "r²SCAN leaves the 4f electron of trivalent Ce at the Fermi level, which can make an insulator a metal. A partly filled 4f shell has several states in r²SCAN, and a calculation can end in one that is up to 0.1 eV per atom above the lowest."], "caution": "The crystal's structure or ground state is in some doubt; see the notes after the results.", "structure": {"cell": {"a": 7.359, "b": 12.691, "c": 7.447, "beta": 108.88}, "sites": [["Na", "4g", 0, 0.1667, 0], ["Pb", "2c", 0, 0, 0.5], ["Pb", "4h", 0, 0.3335, 0.5], ["Ce", "2b", 0, 0.5, 0], ["Se", "4i", 0.2636, 0, 0.2456], ["Se", "8j", 0.2372, 0.3417, 0.2334]], "relaxed_in": "r²SCAN+rVV10", "starting_structure": "a calculated one from the Alexandria database"}, "values": {"filled_shells": {"Pb 6s": {"electrons_per_atom": 1.9, "centre_eV": -6.99, "lower_mark_eV": -9.0, "upper_mark_eV": -1.0}, "Pb 6p": {"electrons_per_atom": 1.6, "centre_eV": null, "lower_mark_eV": null, "upper_mark_eV": -1.6}, "Ce 5d": {"electrons_per_atom": 2.1, "centre_eV": null, "lower_mark_eV": null, "upper_mark_eV": -0.9}, "Ce 4f": {"electrons_per_atom": 1.1, "centre_eV": -0.91, "lower_mark_eV": -2.0, "upper_mark_eV": -0.3}, "Se 4p": {"electrons_per_atom": 4.7, "centre_eV": -1.9, "lower_mark_eV": -3.8, "upper_mark_eV": -0.7}}, "shares_within_0.3_eV_of_the_valence_band_top_percent": {"Se 4p": 62, "Ce 4f": 19, "Pb 6s": 14, "Ce 5d": 2, "Pb 6p": 1, "the rest": 2}, "shares_within_0.3_eV_of_the_conduction_band_bottom_percent": {"Ce 4f": 95, "Se 4p": 3, "Pb 6p": 1, "the rest": 1}, "shares_of_the_highest_filled_state_percent": {"Se 4p": 50, "Ce 4f": 36, "Pb 6s": 13, "the rest": 1}, "shares_of_the_lowest_empty_state_percent": {"Ce 4f": 99}}, "ground_state": {"method": "r²SCAN+rVV10", "program": "our DFT code", "energy_above_hull_meV_per_atom": 4, "magnetic_order": "none"}, "notes_on_the_results": {"notes": ["Part of Pb 6p lies far down, among the s bands, which pull its lower mark down to −11.8 eV, and can pull its centre too, which comes out at −3.64 eV, so neither is given as a value.", "Part of Ce 5d lies far down, among the s bands, which pull its lower mark down to −11.8 eV, and can pull its centre too, which comes out at −3.27 eV, so neither is given as a value.", "The remaining notes are on the crystal's structure and ground state.", "Spin–orbit coupling narrows the gap in r²SCAN+rVV10 little, if at all. In our tests on such compounds of Pb, Bi or Po, that gap was typically 20 to 30% narrower than HSE06's, which may itself be too wide.", "Its Ce comes out tetravalent, with no moment, which is doubtful in a compound without N, O, F or Cl: in our tests Ce was trivalent in all 30 such compounds that had a gap and a measured structure, though most of their formulas ask for that. So the real crystal, if it exists, may have moments on Ce, and then a narrower gap or none, whatever the method's usual error."]}, "run_times": {"this_property": ["Our DFT code, r²SCAN+rVV10 single point with density of states (12 atoms, 100 k-points, 648-point k-mesh for the density of states): 70 s on 16 vCPUs (Intel Xeon)."]}}